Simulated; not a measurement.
{"property": "formation energy and charge levels of a defect in a 2D semiconductor or insulator", "host": "monolayer SnSe₂ (1T)", "formula": "SnSe2", "defect": "a vacancy on a site of Se beside a vacancy on a site of Se across the layer", "symbol": "v_Se–v_Se(across)", "series": ["Atoms on a site of Se, beside a vacancy on a site of Se across the layer, in monolayer SnSe₂, with what is put in changing", "Monolayers with a vacancy on the site of an anion beside a vacancy on the site of an anion across the layer, with the host changing"], "method": "Plane-wave PAW DFT in our DFT code, on a free-standing monolayer that repeats only in its plane, with no symmetry and no vibrations. r²SCAN+rVV10 made 70 rough relaxations in a cell of 36 sites at one k-point, from different sites, remade bonds, random moves and net spins, and from the lowest neutral shapes among 120 relaxations in the learned potential PET-MAD and in another. r²SCAN+rVV10 relaxed the lowest few at each charge in the main cell of 108 sites at Γ, and HSE06, which has no dispersion here, relaxed the lowest few of those, and each charge's shape at the next. r²SCAN+rVV10 also tried HSE06's lowest. rev-vdW-DF2 relaxed only r²SCAN+rVV10's lowest, or failing that HSE06's. Each of these three functionals has its own lattice, which is held. Forces were brought under 0.025 eV/Å. The charges from −2 to +2 were tried. The screened hybrid is a single point on HSE06's structure. It is r²SCAN with a share of exact exchange that follows the sheet's calculated screening, from 10% at short range to 100% at long range. Spin–orbit coupling is only in the values that name it, which are single points with any moment along the normal. Each listed charge's lowest state in the main cell was tested by our DFT code's search for lower electronic states. A charged cell is corrected to a lone defect by our own form of the dielectric-slab correction (after Komsa and others, Phys. Rev. X 4, 031044), with r²SCAN+rVV10's static polarisabilities and the far atoms' potentials.", "lab_check_and_known_error": "This kind missed its lab check for levels, sites and ionisation energies, and passed it for the type of doping. The levels were measured by tunnelling in Mo and W dichalcogenides on substrates, while these sheets are free, and are themselves uncertain by 0.1 to 0.35 eV. With spin–orbit shifts added, HSE06's one-electron levels missed 21 measured depths by 0.30 eV on average (14% of the gap, against a mark of 10%), mostly by being shallower, and ordered 87% of clearly different pairs rightly. Its charge transition levels missed 12 by 0.29 eV (15%), the screened hybrid's by 0.27 (14%), and both ordered only 55% rightly. HSE06 had the measured type of doping in 24 of 26 cases, and the site, shape or spin in 10 of 14, some of them measured on thicker crystals, and two hosts' ionisation energies missed by 3% on average. Before doubtful measurements were set aside those were 25 of 29, 10 of 15 and, for three hosts, 6%. No formation energy was checked against a measurement. In r²SCAN+rVV10, and mostly in Mo and W dichalcogenides, a cell about twice as large moved formation energies and levels by 0.02 eV on average (under 1% of the mean energy or gap), though a shallow carrier's can move by 0.2. In that functional VASP repeated 49 formation energies to 0.02 eV on average (0.7% of their mean size), and 99 levels to under 0.01 eV (0.3% of the gap). In 59 cases from across this kind, a search with three times the starts found an HSE06 state that was over 0.1 eV lower (4% of a typical gap) at 10 of 195 charges, by up to 0.85 eV, though at none in a Mo or W dichalcogenide.", "definitions": "A defect counts as named while its guests stay near their sites and no other atom leaves its own by most of a bond. Other defects of the same atoms, such as swaps, weren't searched in full. Charge transition levels are thermodynamic, between the lowest shapes and spins found at each charge, and include the weakly screened energy of charging a sheet in vacuum. Of the band gaps, only the screened hybrid's and G₀W₀'s have that energy too, so a level just beyond another method's edge (a negative depth) can be inside a free sheet's gap. The screened hybrid's depths can be a few tenths of an eV too large, as its gap is mostly wider than G₀W₀'s and lacks spin–orbit coupling. A substrate or a dielectric would narrow the gap, and make donors and acceptors shallower. A carrier spreads over the cell if its mean weight on the outer half of the atoms is over 60% of that on all. A charge that is only such a carrier isn't counted, and a method that doesn't hold a charge has no value for its levels. A defect that is positive at mid-gap acts as a donor, and one that is negative as an acceptor, while a neutral one may still be a deep trap. There two charges are given where a level lies within 0.1 eV, and a neutral defect's spread carrier counts as given up. The screening length is 2π times the in-plane polarisability. One-electron levels are Kohn–Sham eigenvalues above that method's valence band, aligned by the far atoms with no charge correction. They're among the ten bands on either side of the last filled one, less those that spread over the cell. Without spin or spin–orbit coupling each holds two electrons. HSE06's solid reservoirs have r²SCAN+rVV10's cells, which are scaled to its own minimum unless they hold layers, chains or molecules. In a limit that is rich in one of the host's elements, the monolayer sets the other's, and no further compound is considered. A method in which the monolayer is unstable against its elements has no such limits. Heights count from the bent sheet, and nearest atoms are in Å from the defect's middle, with z along the normal. Moments are Hirshfeld's. A small v is a vacancy.", "notes": ["At the charge -1, r²SCAN+rVV10 didn't hold a further electron at the defect.", "At the charge -2, r²SCAN+rVV10 didn't hold a further electron at the defect."], "host_values": {"lattice_constants_Å": {"HSE06": [3.823], "r²SCAN+rVV10": [3.815], "rev-vdW-DF2": [3.848]}, "bonds_in_HSE06_Å": {"Sn–Se": [2.7]}, "band_gap_eV": {"HSE06": 1.52, "screened hybrid": 2.36, "r²SCAN+rVV10": 1.1, "rev-vdW-DF2": 0.71, "r²SCAN+rVV10 with spin–orbit coupling": 1.08, "G₀W₀ from r²SCAN, on HSE06's structure": 2.19}, "valence_band_from_the_vacuum_eV": {"HSE06": -6.58, "screened hybrid": -7.05, "r²SCAN+rVV10": -6.34, "rev-vdW-DF2": -6.17, "r²SCAN+rVV10 with spin–orbit coupling": -6.29}, "static_screening_length_in_r²SCAN+rVV10_Å": 57.8, "carriers_trapped_by_the_perfect_sheet": {"about": "In the same cells and methods, the sheet with no defect was searched for a pair of holes or of electrons that traps itself, from joined atoms and broken bonds, and in HSE06 for a single carrier, from a few distortions. A positive depth means that they are lower trapped than in the band, and a negative one that the state is metastable. No barrier to trapping was calculated, and none of this was checked against a measurement.", "states": [{"carriers": "two holes", "structure_in_HSE06": "Of the host's atoms, these have drawn together: Se–Se from 3.82 to 2.39 Å. Of the host's atoms, these have drawn apart: Se–Sn from 2.70 to 3.85 Å (×2). The sheet bends by 0.2 Å across the cell.", "transition": "(+2/0)", "above_the_valence_band_eV": {"HSE06": -0.08, "screened hybrid": 0.24, "r²SCAN+rVV10": -0.44}}]}, "formation_energy_eV_per_formula_unit": {"HSE06": -1.22, "r²SCAN+rVV10": -1.11, "rev-vdW-DF2": -0.81}}, "formation_energy_when_neutral_eV": {"caution": "Some of these results are doubtful; see the notes after them.", "from solid Se (P3_121)": {"HSE06": 1.82, "r²SCAN+rVV10": 2.17, "rev-vdW-DF2": 1.28}, "Sn-rich": {"HSE06": 0.61, "r²SCAN+rVV10": 1.06, "rev-vdW-DF2": 0.47}, "Se-rich": {"HSE06": 1.82, "r²SCAN+rVV10": 2.17, "rev-vdW-DF2": 1.28}, "notes_on_the_results": {"caution": ["The defect overlaps its images, so this value depends on the cell's size. In r²SCAN+rVV10 it moves by +0.13 eV from Γ to the zone's boundary. The defect bends or strains the whole cell, so its energies depend on the cell's size, and a substrate would change them."]}}, "energy_to_part_it_into_its_two_neutral_defects_eV": {"HSE06": 1.01, "r²SCAN+rVV10": 1.0, "rev-vdW-DF2": 0.73}, "charge_with_the_Fermi_level_at_mid_gap": {"HSE06": "+1 or 0", "screened hybrid": "+1 or 0", "r²SCAN+rVV10": "+1 or 0", "rev-vdW-DF2": "0"}, "charges_stable_within_the_gap": {"HSE06": [2, 1, 0], "screened hybrid": [2, 1, 0]}, "charge_transition_levels": [{"transition": "(+2/+1)", "from_the_vacuum_eV": {"HSE06": -6.4, "screened hybrid": -6.48, "r²SCAN+rVV10": -6.39, "rev-vdW-DF2": -6.48, "r²SCAN+rVV10 with spin–orbit coupling": -6.38}, "above_the_valence_band_eV": {"HSE06": 0.18, "screened hybrid": 0.57, "r²SCAN+rVV10": -0.05, "rev-vdW-DF2": -0.31, "r²SCAN+rVV10 with spin–orbit coupling": -0.08}, "below_the_conduction_band_eV": {"HSE06": 1.34, "screened hybrid": 1.79, "r²SCAN+rVV10": 1.16, "rev-vdW-DF2": 1.02, "r²SCAN+rVV10 with spin–orbit coupling": 1.16}}, {"transition": "(+1/0)", "from_the_vacuum_eV": {"HSE06": -5.87, "screened hybrid": -5.88, "r²SCAN+rVV10": -5.8, "rev-vdW-DF2": -5.94, "r²SCAN+rVV10 with spin–orbit coupling": -5.79}, "above_the_valence_band_eV": {"HSE06": 0.71, "screened hybrid": 1.16, "r²SCAN+rVV10": 0.53, "rev-vdW-DF2": 0.23, "r²SCAN+rVV10 with spin–orbit coupling": 0.51}, "below_the_conduction_band_eV": {"HSE06": 0.81, "screened hybrid": 1.2, "r²SCAN+rVV10": 0.57, "rev-vdW-DF2": 0.48, "r²SCAN+rVV10 with spin–orbit coupling": 0.57}}], "agreement_of_the_methods": "HSE06, r²SCAN+rVV10 and rev-vdW-DF2 agree on the sign of the formation energy from the elements, and span 0.89 eV, or 41% of the largest. HSE06, screened hybrid, r²SCAN+rVV10 and rev-vdW-DF2 agree on its charge at mid-gap, though a level lies close to there. From the vacuum, the 4 functionals' (+2/+1) levels span 0.09 eV, or 6% of HSE06's gap. From the vacuum, the 4 functionals' (+1/0) levels span 0.14 eV, or 9% of HSE06's gap.", "states": [{"charge": 2, "method": "HSE06", "net_spin_μB": 0, "structure": "A site of Se is empty, and around it Sn–Sn is 3.56 and 4.09 (×2) Å, against 3.82 Å in the perfect sheet. A site of Se is empty, and around it Sn–Sn is 3.56 and 4.09 (×2) Å, against 3.82 Å in the perfect sheet. The two sites are 3.83 Å apart. The sheet bends by 0.3 Å across the cell.", "one_electron_levels_in_the_gap_eV": {"HSE06": ["1.24: empty, 64% on Se, 36% on Sn"], "r²SCAN+rVV10 with spin–orbit coupling": ["0.83 (×2): empty"]}, "charge_correction_eV": 2.17, "nearest_atoms": ["Sn -0.89 -1.54 -0.01", "Sn 0.89 1.54 0.00", "Sn 3.16 -1.82 0.48", "Sn -3.16 1.82 -0.49", "Se 2.78 2.57 -1.53", "Se -2.78 -2.57 1.52", "Se 0.84 3.69 1.53", "Se -0.84 -3.70 -1.53", "Se -2.93 3.76 1.35", "Se -0.98 2.68 -1.68", "Se 0.98 -2.68 1.67", "Se 2.93 -3.76 -1.35", "Se 4.72 -0.66 -1.35", "Se -4.72 0.66 1.35", "Se 2.82 0.49 1.68", "Se -2.82 -0.50 -1.68"]}, {"charge": 1, "method": "HSE06", "net_spin_μB": 1, "structure": "A site of Se is empty, and around it Sn–Sn is 3.65 and 4.11 (×2) Å, against 3.82 Å in the perfect sheet. A site of Se is empty, and around it Sn–Sn is 3.65 and 4.11 (×2) Å, against 3.82 Å in the perfect sheet. The two sites are 3.83 Å apart. The sheet bends by 0.4 Å across the cell.", "largest_moments_μB": ["Sn 0.14", "Sn 0.14", "Se 0.11", "Se 0.11", "Se 0.11", "Se 0.11"], "one_electron_levels_in_the_gap_eV": {"HSE06": ["0.69: up, filled, 66% on Se, 34% on Sn", "0.14: down, filled, 77% on Se, 23% on Sn", "1.23: down, empty, 65% on Se, 35% on Sn"], "r²SCAN+rVV10 with spin–orbit coupling": ["0.05: filled", "0.60: filled", "0.89: empty"]}, "charge_correction_eV": 0.55, "nearest_atoms": ["Sn 0.91 1.58 0.01", "Sn -0.91 -1.58 -0.01", "Sn -3.14 1.81 -0.61", "Sn 3.14 -1.81 0.61", "Se 2.86 2.63 -1.49", "Se -2.86 -2.63 1.49", "Se 0.85 3.79 1.50", "Se -0.85 -3.79 -1.50", "Se -4.70 0.66 1.27", "Se 4.70 -0.66 -1.27", "Se 2.92 -3.74 -1.28", "Se -2.92 3.74 1.28", "Se 1.00 -2.77 1.77", "Se -2.90 -0.51 -1.78", "Se -1.00 2.77 -1.78", "Se 2.90 0.51 1.78"]}, {"charge": 0, "method": "HSE06", "net_spin_μB": 0, "structure": "A site of Se is empty, and around it Sn–Sn is 3.72, 4.08 and 4.15 Å, against 3.82 Å in the perfect sheet. A site of Se is empty, and around it Sn–Sn is 3.72, 4.08 and 4.15 Å, against 3.82 Å in the perfect sheet. The two sites are 3.83 Å apart. The sheet bends by 0.5 Å across the cell.", "one_electron_levels_in_the_gap_eV": {"HSE06": ["0.03: filled, 84% on Se, 16% on Sn", "0.64: filled, 66% on Se, 34% on Sn"], "r²SCAN+rVV10 with spin–orbit coupling": ["0.04 (×2): filled", "0.59 (×2): filled"]}, "nearest_atoms": ["Sn 0.94 1.54 -0.44", "Sn -0.94 -1.54 0.43", "Sn 3.12 -1.80 0.72", "Sn -3.12 1.80 -0.72", "Se 0.85 3.71 1.21", "Se -0.85 -3.71 -1.21", "Se -2.86 3.71 1.14", "Se 2.86 -3.71 -1.14", "Se 4.71 -0.69 -1.27", "Se -4.71 0.69 1.27", "Se 2.89 0.56 1.70", "Se -2.89 -0.56 -1.71", "Se -3.03 -2.72 1.70", "Se 3.03 2.72 -1.71", "Se 1.10 -2.87 2.04", "Se -1.10 2.87 -2.05"], "next_states_found": [{"higher_by_eV": {"HSE06": 0.5}, "net_spin_μB": 2, "structure": "A site of Se is empty, and around it Sn–Sn is 3.63 and 4.09 (×2) Å, against 3.82 Å in the perfect sheet. A site of Se is empty, and around it Sn–Sn is 3.63 and 4.09 (×2) Å, against 3.82 Å in the perfect sheet. The two sites are 3.83 Å apart. The sheet bends by 0.4 Å across the cell."}]}], "lowest_neutral_shapes_of_the_search": [{"method": "r²SCAN+rVV10, roughly, in the small cell", "above_the_lowest_eV": 0.0, "net_spin_μB": 0, "structure": "A site of Se is empty, and around it Sn–Sn is 3.66 and 4.04 (×2) Å, against 3.82 Å in the perfect sheet. A site of Se is empty, and around it Sn–Sn is 3.66 and 4.01 (×2) Å, against 3.82 Å in the perfect sheet. The two sites are 3.85 Å apart. The sheet bends by 0.3 Å across the cell."}, {"method": "r²SCAN+rVV10, roughly, in the small cell", "above_the_lowest_eV": 0.21, "net_spin_μB": 0, "structure": "One Sn lies 1.32 Å from the sheet's middle plane, in a hollow, with 3 Se at 2.73 (×2) and 2.81 Å. A site of Sn is empty, and around it Se–Se is 3.52, 3.79, 3.85, 3.90 and 4.08 Å, against 3.82 and 3.85 Å in the perfect sheet. A site of Se is empty, and around it Sn–Sn is 3.94 Å, against 3.82 Å in the perfect sheet. A site of Se is empty, and around it Sn–Sn is 3.91 Å, against 3.82 Å in the perfect sheet. The sheet bends by 0.1 Å across the cell."}, {"method": "r²SCAN+rVV10, roughly, in the small cell", "above_the_lowest_eV": 0.83, "net_spin_μB": 0, "structure": "A site of Se is empty, and around it Sn–Sn is 3.93, 4.08 and 4.29 Å, against 3.82 Å in the perfect sheet. A site of Se is empty, and around it Sn–Sn is 3.42, 3.86 and 3.93 Å, against 3.82 Å in the perfect sheet. The two sites are 3.85 Å apart. The sheet bends by 0.2 Å across the cell."}], "run_times": ["r²SCAN+rVV10 single point in our DFT code (36 atoms): 18 s on 4 vCPUs (AMD EPYC).", "r²SCAN+rVV10 rough relaxations of the search, up to eight in turn, in our DFT code, 14 runs (34 atoms): 71 to 1,213 s each on 4 vCPUs (AMD EPYC, Intel Xeon).", "relaxations with a learned potential, and not DFT (34 atoms): 10 s on one shared H100.", "relaxations with the learned potential PET-MAD, and not DFT (34 atoms): 93 s on 16 vCPUs (AMD EPYC).", "r²SCAN+rVV10 single point in our DFT code, 5 runs (106 to 108 atoms): 40 to 155 s each on 16 vCPUs (AMD EPYC, Intel Xeon).", "r²SCAN+rVV10 relaxation in our DFT code, 11 runs (106 atoms): 94 to 615 s each on 16 vCPUs (AMD EPYC, AMD EPYC 9755, Intel Xeon).", "HSE06 single point in our DFT code (108 atoms): 14 s on one H200.", "HSE06 relaxation in our DFT code, 6 runs (106 atoms): 11 to 19 s each on one H200.", "HSE06 search for a lower electronic state in our DFT code, 3 runs (106 atoms): 36 to 39 s each on one H200.", "r²SCAN+rVV10 search for a lower electronic state in our DFT code, 3 runs (106 atoms): 473 to 527 s each on 16 vCPUs (Intel Xeon).", "screened hybrid single point in our DFT code (108 atoms): 36 s on one H200.", "screened hybrid single point with a search for a lower electronic state in our DFT code, 3 runs (106 atoms): 44 to 99 s each on one H200.", "rev-vdW-DF2 single point in our DFT code (108 atoms): 47 s on 16 vCPUs (AMD EPYC).", "rev-vdW-DF2 relaxation with a search for a lower electronic state in our DFT code, 3 runs (106 atoms): 56 to 275 s each on 16 vCPUs (AMD EPYC, Intel Xeon).", "r²SCAN+rVV10 spin–orbit single point in our DFT code (108 atoms): 14 s on one H200.", "r²SCAN+rVV10 spin–orbit single point with a search for a lower electronic state in our DFT code, 3 runs (106 atoms): 12 to 30 s each on one H200."]}